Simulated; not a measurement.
{"material": "amorphous Ca₂Nb₂O₇ on 4H-SiC", "family": "amorphous insulators on GaN and silicon carbide", "design": {"channel": "4H-SiC", "host": "Nb", "guest": "Ca", "share": 0.5, "nitrogen": 0}, "what": "one periodic stack of amorphous Ca₂Nb₂O₇ and 4H-SiC(0001), with two interfaces", "formula": "Ca18Nb18C120H24O75Si120", "method": "Quenched from the melt with the learned potential PET-MAD, and partly relaxed in r²SCAN with the channel's inner planes held. The barriers use this stack's line-up, HSE06 edges for the channel, and dielectric-dependent PBE0 edges for the vibrating glass. The channel is two mirrored halves, whose backs are capped with hydrogen and face each other across a gap.", "check_against_measurements": {"summary": "Barriers for holes were compared with 18 photoemission values from three groups, mostly of simple oxides on GaN. A change of insulator within one group's values was 0.63 eV off, against 1.03 eV for predicting no change, but among the metal oxides alone it was hardly better than predicting no change. Barriers for electrons failed the same check (1.6 eV off, no better than no change), and oxynitrides, the interface's own dipole and the other properties are unchecked.", "properties": {"barrier for holes": {"bar": "missed, with an error in a change of 0.63 eV, where 0.5 was allowed and predicting no change gives 1.03", "least_change_taken_as_resolved": "0.65 eV"}}, "failed": {"barrier for electrons": "an error in a change of 1.63 eV, against a bar of 0.50 and 1.60 for predicting no change"}}, "known_limit": "Against 12 measured cases on GaN and SiC, ten of this method's conduction edges were within about 0.8 eV, as often high as low. MgO's was about 3 eV too low, and that of an oxide of Al and Ti 1.5 eV too high. So a change in the barrier for electrons between insulators was no better than predicting none.", "caveats": ["By our own rule, a cell is partly crystallised if its cations' strongest Bragg peak is over half a perfect crystal's. Glassy ones have 0.15 to 0.4 of it, and some lie between.", "The hybrid's gaps of these glasses can miss those of real films by about 2 eV either way. Silica's is 9.9 eV against a measured 8.9 (Afanas'ev and Stesmans, 2000), and MgO's barriers on GaN are 2.3 eV for holes and 0.1 for electrons, against a measured 1.2 and 2.8 (Supardan and colleagues, 2019)."], "quench_ps": 13.8, "partly_crystallised": false, "strongest_bragg_peak_of_the_cations": 0.29, "barriers_ev": {"electrons": -0.511, "holes": 3.376}, "r2scan_gap_at_one_k_point_ev": 1.198, "largest_force_left_ev_angstrom": 0.104, "structure_from_learned_potential": {"lattice_angstrom": [[9.228, 5.328, 0.0], [-9.228, 5.328, 0.0], [0.0, 0.0, 50.822]], "sites_fractional": [["Si", 0.0016, 0.5053, 0.5406], ["Si", 0.1651, 0.834, 0.5405], ["Si", 0.0032, 0.004, 0.5384], ["Si", 0.1707, 0.337, 0.5378], ["Si", 0.3323, 0.6682, 0.5411], ["Si", 0.3353, 0.1685, 0.5387], ["Si", 0.5, 0.5018, 0.5374], ["Si", 0.6651, 0.8342, 0.5394], ["Si", 0.5061, 0.0067, 0.5405], ["Si", 0.6683, 0.3386, 0.5378], ["Si", 0.8322, 0.6713, 0.5403], ["Si", 0.8351, 0.1716, 0.5388], ["C", 0.1676, 0.6691, 0.5274], ["C", 0.3353, 0.0016, 0.5277], ["C", 0.1695, 0.1694, 0.5261], ["C", 0.3345, 0.504, 0.5264], ["C", 0.499, 0.8361, 0.5277], ["C", 0.5003, 0.3346, 0.5261], ["C", 0.6659, 0.6688, 0.5263], ["C", 0.8344, 0.0031, 0.5273], ["C", 0.6696, 0.1716, 0.5265], ["C", 0.835, 0.5042, 0.5271], ["C", 0.0006, 0.8366, 0.5269], ["C", 0.0024, 0.3372, 0.5272], ["Si", 0.1669, 0.6672, 0.4904], ["Si", 0.3335, 0.9997, 0.4903], ["Si", 0.1672, 0.1668, 0.4893], ["Si", 0.3335, 0.5013, 0.4895], ["Si", 0.499, 0.8335, 0.4904], ["Si", 0.5, 0.3332, 0.4893], ["Si", 0.6667, 0.6671, 0.4897], ["Si", 0.8333, 0.0003, 0.4899], ["Si", 0.667, 0.1672, 0.4896], ["Si", 0.8341, 0.5011, 0.49], ["Si", 0.0001, 0.8336, 0.49], ["Si", 0.0002, 0.3343, 0.4899], ["C", 0.1667, 0.5, 0.4774], ["C", 0.3333, 0.8333, 0.4774], ["C", 0.1667, 1.0, 0.4774], ["C", 0.3333, 0.3333, 0.4774], ["C", 0.5, 0.6667, 0.4774], ["C", 0.5, 0.1667, 0.4774], ["C", 0.6667, 0.5, 0.4774], ["C", 0.8333, 0.8333, 0.4774], ["C", 0.6667, 1.0, 0.4774], ["C", 0.8333, 0.3333, 0.4774], ["C", 0.0, 0.6667, 0.4774], ["C", 0.0, 0.1667, 0.4774], ["Si", 0.1667, 0.5, 0.4401], ["Si", 0.3333, 0.8333, 0.4401], ["Si", 0.1667, 1.0, 0.4401], ["Si", 0.3333, 0.3333, 0.4401], ["Si", 0.5, 0.6667, 0.4401], ["Si", 0.5, 0.1667, 0.4401], ["Si", 0.6667, 0.5, 0.4401], ["Si", 0.8333, 0.8333, 0.4401], ["Si", 0.6667, 1.0, 0.4401], ["Si", 0.8333, 0.3333, 0.4401], ["Si", 0.0, 0.6667, 0.4401], ["Si", 0.0, 0.1667, 0.4401], ["C", 0.1667, 0.6667, 0.4277], ["C", 0.3333, 0.0, 0.4277], ["C", 0.1667, 0.1667, 0.4277], ["C", 0.3333, 0.5, 0.4277], ["C", 0.5, 0.8333, 0.4277], ["C", 0.5, 0.3333, 0.4277], ["C", 0.6667, 0.6667, 0.4277], ["C", 0.8333, 0.0, 0.4277], ["C", 0.6667, 0.1667, 0.4277], ["C", 0.8333, 0.5, 0.4277], ["C", 0.0, 0.8333, 0.4277], ["C", 0.0, 0.3333, 0.4277], ["Si", 0.1667, 0.6667, 0.3906], ["Si", 0.3333, 0.0, 0.3906], ["Si", 0.1667, 0.1667, 0.3906], ["Si", 0.3333, 0.5, 0.3906], ["Si", 0.5, 0.8333, 0.3906], ["Si", 0.5, 0.3333, 0.3906], ["Si", 0.6667, 0.6667, 0.3906], ["Si", 0.8333, 0.0, 0.3906], ["Si", 0.6667, 0.1667, 0.3906], ["Si", 0.8333, 0.5, 0.3906], ["Si", 0.0, 0.8333, 0.3906], ["Si", 0.0, 0.3333, 0.3906], ["C", 1.0, 0.5, 0.3783], ["C", 0.1667, 0.8333, 0.3783], ["C", 0.0, 0.0, 0.3783], ["C", 0.1667, 0.3333, 0.3783], ["C", 0.3333, 0.6667, 0.3783], ["C", 0.3333, 0.1667, 0.3783], ["C", 0.5, 0.5, 0.3783], ["C", 0.6667, 0.8333, 0.3783], ["C", 0.5, 1.0, 0.3783], ["C", 0.6667, 0.3333, 0.3783], ["C", 0.8333, 0.6667, 0.3783], ["C", 0.8333, 0.1667, 0.3783], ["Si", 1.0, 0.5, 0.3411], ["Si", 0.1667, 0.8333, 0.3411], ["Si", 0.0, 0.0, 0.3411], ["Si", 0.1667, 0.3333, 0.3411], ["Si", 0.3333, 0.6667, 0.3411], ["Si", 0.3333, 0.1667, 0.3411], ["Si", 0.5, 0.5, 0.3411], ["Si", 0.6667, 0.8333, 0.3411], ["Si", 0.5, 1.0, 0.3411], ["Si", 0.6667, 0.3333, 0.3411], ["Si", 0.8333, 0.6667, 0.3411], ["Si", 0.8333, 0.1667, 0.3411], ["C", 0.1667, 0.6667, 0.3286], ["C", 0.3333, 0.0, 0.3286], ["C", 0.1667, 0.1667, 0.3286], ["C", 0.3333, 0.5, 0.3286], ["C", 0.5, 0.8333, 0.3286], ["C", 0.5, 0.3333, 0.3286], ["C", 0.6667, 0.6667, 0.3286], ["C", 0.8333, 0.0, 0.3286], ["C", 0.6667, 0.1667, 0.3286], ["C", 0.8333, 0.5, 0.3286], ["C", 0.0, 0.8333, 0.3286], ["C", 0.0, 0.3333, 0.3286], ["H", 0.1667, 0.6667, 0.3076], ["H", 0.3333, 0.0, 0.3076], ["H", 0.1667, 0.1667, 0.3076], ["H", 0.3333, 0.5, 0.3076], ["H", 0.5, 0.8333, 0.3076], ["H", 0.5, 0.3333, 0.3076], ["H", 0.6667, 0.6667, 0.3076], ["H", 0.8333, 0.0, 0.3076], ["H", 0.6667, 0.1667, 0.3076], ["H", 0.8333, 0.5, 0.3076], ["H", 0.0, 0.8333, 0.3076], ["H", 0.0, 0.3333, 0.3076], ["Si", 0.9972, 0.4993, 0.9997], ["Si", 0.1652, 0.8309, 0.9977], ["Si", 0.0006, 0.0013, 0.9994], ["Si", 0.1652, 0.3388, 0.9994], ["Si", 0.3377, 0.6687, 0.9996], ["Si", 0.331, 0.1667, 0.9978], ["Si", 0.4966, 0.4995, 0.0007], ["Si", 0.6729, 0.8405, 0.9991], ["Si", 0.5001, 0.0022, 0.9992], ["Si", 0.6648, 0.3336, 0.0008], ["Si", 0.8272, 0.6621, 0.9996], ["Si", 0.8368, 0.1694, 0.002], ["C", 0.1672, 0.6667, 0.0116], ["C", 0.3308, 0.9999, 0.0112], ["C", 0.1664, 0.1685, 0.0114], ["C", 0.334, 0.5016, 0.0128], ["C", 0.504, 0.8371, 0.012], ["C", 0.4976, 0.3324, 0.0122], ["C", 0.6648, 0.6683, 0.0118], ["C", 0.8364, 0.0019, 0.0132], ["C", 0.667, 0.1685, 0.0124], ["C", 0.8307, 0.4999, 0.0127], ["C", 0.9972, 0.8309, 0.011], ["C", 0.9999, 0.3364, 0.0134], ["Si", 0.167, 0.667, 0.0489], ["Si", 0.3324, 0.9997, 0.0486], ["Si", 0.1667, 0.1669, 0.0488], ["Si", 0.3333, 0.5002, 0.0495], ["Si", 0.5008, 0.834, 0.0491], ["Si", 0.499, 0.3326, 0.0494], ["Si", 0.6663, 0.6672, 0.0493], ["Si", 0.834, 0.0001, 0.0498], ["Si", 0.6664, 0.1669, 0.0495], ["Si", 0.833, 0.5001, 0.0496], ["Si", 0.9997, 0.8328, 0.0488], ["Si", 0.0005, 0.3342, 0.0498], ["C", 0.1667, 0.5, 0.0618], ["C", 0.3333, 0.8333, 0.0618], ["C", 0.1667, 1.0, 0.0618], ["C", 0.3333, 0.3333, 0.0618], ["C", 0.5, 0.6667, 0.0618], ["C", 0.5, 0.1667, 0.0618], ["C", 0.6667, 0.5, 0.0618], ["C", 0.8333, 0.8333, 0.0618], ["C", 0.6667, 1.0, 0.0618], ["C", 0.8333, 0.3333, 0.0618], ["C", 0.0, 0.6667, 0.0618], ["C", 0.0, 0.1667, 0.0618], ["Si", 0.1667, 0.5, 0.0991], ["Si", 0.3333, 0.8333, 0.0991], ["Si", 0.1667, 1.0, 0.0991], ["Si", 0.3333, 0.3333, 0.0991], ["Si", 0.5, 0.6667, 0.0991], ["Si", 0.5, 0.1667, 0.0991], ["Si", 0.6667, 0.5, 0.0991], ["Si", 0.8333, 0.8333, 0.0991], ["Si", 0.6667, 1.0, 0.0991], ["Si", 0.8333, 0.3333, 0.0991], ["Si", 0.0, 0.6667, 0.0991], ["Si", 0.0, 0.1667, 0.0991], ["C", 0.1667, 0.6667, 0.1115], ["C", 0.3333, 0.0, 0.1115], ["C", 0.1667, 0.1667, 0.1115], ["C", 0.3333, 0.5, 0.1115], ["C", 0.5, 0.8333, 0.1115], ["C", 0.5, 0.3333, 0.1115], ["C", 0.6667, 0.6667, 0.1115], ["C", 0.8333, 0.0, 0.1115], ["C", 0.6667, 0.1667, 0.1115], ["C", 0.8333, 0.5, 0.1115], ["C", 0.0, 0.8333, 0.1115], ["C", 0.0, 0.3333, 0.1115], ["Si", 0.1667, 0.6667, 0.1486], ["Si", 0.3333, 0.0, 0.1486], ["Si", 0.1667, 0.1667, 0.1486], ["Si", 0.3333, 0.5, 0.1486], ["Si", 0.5, 0.8333, 0.1486], ["Si", 0.5, 0.3333, 0.1486], ["Si", 0.6667, 0.6667, 0.1486], ["Si", 0.8333, 0.0, 0.1486], ["Si", 0.6667, 0.1667, 0.1486], ["Si", 0.8333, 0.5, 0.1486], ["Si", 0.0, 0.8333, 0.1486], ["Si", 0.0, 0.3333, 0.1486], ["C", 1.0, 0.5, 0.1609], ["C", 0.1667, 0.8333, 0.1609], ["C", 0.0, 0.0, 0.1609], ["C", 0.1667, 0.3333, 0.1609], ["C", 0.3333, 0.6667, 0.1609], ["C", 0.3333, 0.1667, 0.1609], ["C", 0.5, 0.5, 0.1609], ["C", 0.6667, 0.8333, 0.1609], ["C", 0.5, 1.0, 0.1609], ["C", 0.6667, 0.3333, 0.1609], ["C", 0.8333, 0.6667, 0.1609], ["C", 0.8333, 0.1667, 0.1609], ["Si", 1.0, 0.5, 0.1982], ["Si", 0.1667, 0.8333, 0.1982], ["Si", 0.0, 0.0, 0.1982], ["Si", 0.1667, 0.3333, 0.1982], ["Si", 0.3333, 0.6667, 0.1982], ["Si", 0.3333, 0.1667, 0.1982], ["Si", 0.5, 0.5, 0.1982], ["Si", 0.6667, 0.8333, 0.1982], ["Si", 0.5, 1.0, 0.1982], ["Si", 0.6667, 0.3333, 0.1982], ["Si", 0.8333, 0.6667, 0.1982], ["Si", 0.8333, 0.1667, 0.1982], ["C", 0.1667, 0.6667, 0.2106], ["C", 0.3333, 0.0, 0.2106], ["C", 0.1667, 0.1667, 0.2106], ["C", 0.3333, 0.5, 0.2106], ["C", 0.5, 0.8333, 0.2106], ["C", 0.5, 0.3333, 0.2106], ["C", 0.6667, 0.6667, 0.2106], ["C", 0.8333, 0.0, 0.2106], ["C", 0.6667, 0.1667, 0.2106], ["C", 0.8333, 0.5, 0.2106], ["C", 0.0, 0.8333, 0.2106], ["C", 0.0, 0.3333, 0.2106], ["H", 0.1667, 0.6667, 0.2316], ["H", 0.3333, 0.0, 0.2316], ["H", 0.1667, 0.1667, 0.2316], ["H", 0.3333, 0.5, 0.2316], ["H", 0.5, 0.8333, 0.2316], ["H", 0.5, 0.3333, 0.2316], ["H", 0.6667, 0.6667, 0.2316], ["H", 0.8333, 0.0, 0.2316], ["H", 0.6667, 0.1667, 0.2316], ["H", 0.8333, 0.5, 0.2316], ["H", 0.0, 0.8333, 0.2316], ["H", 0.0, 0.3333, 0.2316], ["O", 0.6062, 0.8067, 0.6814], ["O", 0.6986, 0.863, 0.967], ["Ca", 0.1471, 0.4821, 0.6006], ["Nb", 0.0525, 0.9703, 0.651], ["Ca", 0.5095, 0.6707, 0.5993], ["O", 0.6689, 0.8333, 0.6303], ["Nb", 0.0013, 0.4912, 0.8743], ["O", 0.9937, 0.999, 0.9668], ["Nb", 0.6419, 0.4485, 0.888], ["Ca", 0.4489, 0.1109, 0.9363], ["Ca", 0.9763, 0.8086, 0.9398], ["Nb", 0.5239, 0.3717, 0.5963], ["O", 0.7296, 0.9017, 0.87], ["O", 0.2495, 0.7026, 0.685], ["O", 0.197, 0.6674, 0.8697], ["O", 0.2413, 0.6941, 0.7997], ["O", 0.8954, 0.9985, 0.6627], ["Ca", 0.0073, 0.2269, 0.6843], ["O", 0.0257, 0.2482, 0.7281], ["O", 0.2138, 0.763, 0.6283], ["O", 0.7473, 0.6174, 0.9158], ["O", 0.335, 0.1753, 0.9656], ["O", 0.767, 0.1534, 0.6738], ["O", 0.3413, 0.8596, 0.9168], ["Nb", 0.3162, 0.1456, 0.8636], ["O", 0.6335, 0.5291, 0.6158], ["O", 0.0381, 0.2125, 0.6137], ["O", 0.8482, 0.1694, 0.97], ["O", 0.1797, 0.3331, 0.5702], ["O", 0.2582, 0.117, 0.8214], ["O", 0.781, 0.0827, 0.7624], ["O", 0.6607, 0.3405, 0.9676], ["O", 0.2886, 0.4461, 0.6887], ["O", 0.142, 0.0147, 0.6175], ["Ca", 0.4101, 0.6725, 0.7079], ["O", 0.0572, 0.7896, 0.8975], ["O", 0.313, 0.964, 0.8545], ["Ca", 0.7354, 0.8135, 0.8322], ["O", 0.6584, 0.3388, 0.5709], ["O", 0.8293, 0.1789, 0.5715], ["O", 0.8002, 0.6376, 0.9668], ["O", 0.1843, 0.9399, 0.6722], ["O", 0.6152, 0.8199, 0.7989], ["O", 0.8597, 0.9026, 0.9162], ["Ca", 0.3064, 0.9241, 0.8105], ["O", 0.6633, 0.6192, 0.8681], ["Nb", 0.6382, 0.4787, 0.9454], ["Nb", 0.1218, 0.1811, 0.8209], ["O", 0.1536, 0.8199, 0.9657], ["O", 0.5229, 0.4104, 0.6644], ["Nb", 0.3384, 0.3891, 0.6583], ["O", 0.3509, 0.6733, 0.968], ["O", 0.0101, 0.4071, 0.776], ["O", 0.5065, 0.0122, 0.9676], ["O", 0.3441, 0.5281, 0.6347], ["O", 0.4843, 0.971, 0.6581], ["O", 0.7027, 0.0862, 0.6223], ["Ca", 0.3371, 0.9751, 0.598], ["O", 0.4824, 0.0001, 0.7834], ["O", 0.0024, 0.5072, 0.5724], ["Nb", 0.6812, 0.9627, 0.6586], ["O", 0.0876, 0.172, 0.7821], ["Nb", 0.1616, 0.181, 0.5947], ["Ca", 0.6875, 0.6638, 0.6541], ["O", 0.9837, 0.3214, 0.8662], ["Nb", 0.2363, 0.8413, 0.8871], ["Ca", 0.9367, 0.1083, 0.8816], ["Nb", 0.6937, 0.7629, 0.8958], ["Ca", 0.5158, 0.8452, 0.9427], ["Nb", 0.5871, 0.9182, 0.7722], ["O", 0.8284, 0.6763, 0.5714], ["O", 0.3355, 0.177, 0.5715], ["Ca", 0.6228, 0.2399, 0.6562], ["O", 0.927, 0.7783, 0.6423], ["O", 0.4853, 0.4099, 0.917], ["Ca", 0.9688, 0.6677, 0.6001], ["O", 0.5378, 0.211, 0.6142], ["O", 0.1697, 0.1941, 0.8616], ["O", 0.9413, 0.0398, 0.8288], ["O", 0.5228, 0.7098, 0.9094], ["O", 0.3288, 0.6515, 0.573], ["O", 0.7205, 0.0564, 0.9242], ["O", 0.837, 0.3815, 0.6171], ["Nb", 0.8639, 0.0458, 0.9431], ["O", 0.1653, 0.3574, 0.9684], ["O", 0.5008, 0.7999, 0.7441], ["Nb", 0.1095, 0.5115, 0.808], ["Nb", 0.7196, 0.2231, 0.5977], ["O", 0.4959, 0.4877, 0.5698], ["Ca", 0.1689, 0.6375, 0.9442], ["Nb", 0.9741, 0.2262, 0.7618], ["O", 0.1595, 0.8323, 0.5721], ["Nb", 0.2817, 0.8375, 0.6612], ["O", 0.1753, 0.1937, 0.6607], ["O", 0.9925, 0.5269, 0.8315], ["O", 0.5268, 0.0318, 0.5723], ["O", 0.6734, 0.3474, 0.9183], ["O", 0.8058, 0.4607, 0.8725], ["O", 0.0164, 0.1897, 0.9234], ["Ca", 0.8524, 0.3243, 0.9386], ["O", 0.6634, 0.8327, 0.571], ["O", 0.1796, 0.3859, 0.8198], ["O", 0.9809, 0.4933, 0.9681], ["O", 0.5021, 0.4914, 0.9676], ["Ca", 0.8203, 0.9858, 0.5981], ["O", 0.4991, 0.3089, 0.8633], ["O", 0.0181, 0.4939, 0.9103], ["Ca", 0.2567, 0.2936, 0.9388], ["O", 0.0179, 0.0295, 0.571], ["O", 0.2949, 0.0794, 0.8977], ["O", 0.3426, 0.3057, 0.6145]]}, "structure_after_r2scan": {"lattice_angstrom": [[9.228, 5.328, 0.0], [-9.228, 5.328, 0.0], [0.0, 0.0, 50.822]], "sites_fractional": [["Si", 0.0005, 0.5027, 0.5408], ["Si", 0.164, 0.8307, 0.5399], ["Si", 0.0021, 0.0012, 0.5379], ["Si", 0.1695, 0.3345, 0.5381], ["Si", 0.3327, 0.6665, 0.5409], ["Si", 0.3341, 0.1658, 0.5386], ["Si", 0.4996, 0.4983, 0.5377], ["Si", 0.6635, 0.8313, 0.5392], ["Si", 0.5053, 0.0038, 0.54], ["Si", 0.6682, 0.3358, 0.5377], ["Si", 0.8311, 0.6695, 0.5404], ["Si", 0.8349, 0.168, 0.5383], ["C", 0.167, 0.6662, 0.5274], ["C", 0.3345, 0.9993, 0.5278], ["C", 0.1688, 0.1677, 0.5263], ["C", 0.3342, 0.5013, 0.5268], ["C", 0.4985, 0.8342, 0.5275], ["C", 0.5, 0.3319, 0.5262], ["C", 0.6648, 0.6661, 0.5266], ["C", 0.8333, 1.0, 0.5271], ["C", 0.6694, 0.1693, 0.5265], ["C", 0.8343, 0.5026, 0.5274], ["C", 0.9996, 0.8341, 0.5269], ["C", 0.0018, 0.3351, 0.5275], ["Si", 0.1668, 0.6665, 0.4903], ["Si", 0.3334, 0.9993, 0.4901], ["Si", 0.1672, 0.1667, 0.4893], ["Si", 0.3335, 0.5008, 0.4897], ["Si", 0.4989, 0.8331, 0.4902], ["Si", 0.5, 0.3329, 0.4892], ["Si", 0.6663, 0.6665, 0.4897], ["Si", 0.8331, 0.9997, 0.4897], ["Si", 0.667, 0.1669, 0.4895], ["Si", 0.834, 0.5009, 0.4901], ["Si", 0.9997, 0.833, 0.4899], ["Si", 0.0003, 0.3341, 0.4899], ["C", 0.1667, 0.5, 0.4774], ["C", 0.3333, 0.8333, 0.4774], ["C", 0.1667, 1.0, 0.4774], ["C", 0.3333, 0.3333, 0.4774], ["C", 0.5, 0.6667, 0.4774], ["C", 0.5, 0.1667, 0.4774], ["C", 0.6667, 0.5, 0.4774], ["C", 0.8333, 0.8333, 0.4774], ["C", 0.6667, 1.0, 0.4774], ["C", 0.8333, 0.3333, 0.4774], ["C", 0.0, 0.6667, 0.4774], ["C", 0.0, 0.1667, 0.4774], ["Si", 0.1667, 0.5, 0.4401], ["Si", 0.3333, 0.8333, 0.4401], ["Si", 0.1667, 1.0, 0.4401], ["Si", 0.3333, 0.3333, 0.4401], ["Si", 0.5, 0.6667, 0.4401], ["Si", 0.5, 0.1667, 0.4401], ["Si", 0.6667, 0.5, 0.4401], ["Si", 0.8333, 0.8333, 0.4401], ["Si", 0.6667, 1.0, 0.4401], ["Si", 0.8333, 0.3333, 0.4401], ["Si", 0.0, 0.6667, 0.4401], ["Si", 0.0, 0.1667, 0.4401], ["C", 0.1667, 0.6667, 0.4277], ["C", 0.3333, 0.0, 0.4277], ["C", 0.1667, 0.1667, 0.4277], ["C", 0.3333, 0.5, 0.4277], ["C", 0.5, 0.8333, 0.4277], ["C", 0.5, 0.3333, 0.4277], ["C", 0.6667, 0.6667, 0.4277], ["C", 0.8333, 0.0, 0.4277], ["C", 0.6667, 0.1667, 0.4277], ["C", 0.8333, 0.5, 0.4277], ["C", 0.0, 0.8333, 0.4277], ["C", 0.0, 0.3333, 0.4277], ["Si", 0.1667, 0.6667, 0.3906], ["Si", 0.3333, 0.0, 0.3906], ["Si", 0.1667, 0.1667, 0.3906], ["Si", 0.3333, 0.5, 0.3906], ["Si", 0.5, 0.8333, 0.3906], ["Si", 0.5, 0.3333, 0.3906], ["Si", 0.6667, 0.6667, 0.3906], ["Si", 0.8333, 0.0, 0.3906], ["Si", 0.6667, 0.1667, 0.3906], ["Si", 0.8333, 0.5, 0.3906], ["Si", 0.0, 0.8333, 0.3906], ["Si", 0.0, 0.3333, 0.3906], ["C", 1.0, 0.5, 0.3783], ["C", 0.1667, 0.8333, 0.3783], ["C", 0.0, 0.0, 0.3783], ["C", 0.1667, 0.3333, 0.3783], ["C", 0.3333, 0.6667, 0.3783], ["C", 0.3333, 0.1667, 0.3783], ["C", 0.5, 0.5, 0.3783], ["C", 0.6667, 0.8333, 0.3783], ["C", 0.5, 1.0, 0.3783], ["C", 0.6667, 0.3333, 0.3783], ["C", 0.8333, 0.6667, 0.3783], ["C", 0.8333, 0.1667, 0.3783], ["Si", 1.0, 0.5, 0.3411], ["Si", 0.1667, 0.8333, 0.3411], ["Si", 0.0, 0.0, 0.3411], ["Si", 0.1667, 0.3333, 0.3411], ["Si", 0.3333, 0.6667, 0.3411], ["Si", 0.3333, 0.1667, 0.3411], ["Si", 0.5, 0.5, 0.3411], ["Si", 0.6667, 0.8333, 0.3411], ["Si", 0.5, 1.0, 0.3411], ["Si", 0.6667, 0.3333, 0.3411], ["Si", 0.8333, 0.6667, 0.3411], ["Si", 0.8333, 0.1667, 0.3411], ["C", 0.1667, 0.6667, 0.3286], ["C", 0.3333, 0.0, 0.3286], ["C", 0.1667, 0.1667, 0.3286], ["C", 0.3333, 0.5, 0.3286], ["C", 0.5, 0.8333, 0.3286], ["C", 0.5, 0.3333, 0.3286], ["C", 0.6667, 0.6667, 0.3286], ["C", 0.8333, 0.0, 0.3286], ["C", 0.6667, 0.1667, 0.3286], ["C", 0.8333, 0.5, 0.3286], ["C", 0.0, 0.8333, 0.3286], ["C", 0.0, 0.3333, 0.3286], ["H", 0.1667, 0.6667, 0.3076], ["H", 0.3333, 0.0, 0.3076], ["H", 0.1667, 0.1667, 0.3076], ["H", 0.3333, 0.5, 0.3076], ["H", 0.5, 0.8333, 0.3076], ["H", 0.5, 0.3333, 0.3076], ["H", 0.6667, 0.6667, 0.3076], ["H", 0.8333, 0.0, 0.3076], ["H", 0.6667, 0.1667, 0.3076], ["H", 0.8333, 0.5, 0.3076], ["H", 0.0, 0.8333, 0.3076], ["H", 0.0, 0.3333, 0.3076], ["Si", 0.9942, 0.4972, 0.9996], ["Si", 0.1656, 0.8298, 0.9982], ["Si", 0.0003, 0.9966, 0.0001], ["Si", 0.165, 0.3392, 0.9995], ["Si", 0.3383, 0.6689, 0.9999], ["Si", 0.3315, 0.1661, 0.9992], ["Si", 0.4956, 0.4971, 0.0012], ["Si", 0.6715, 0.8374, 0.9996], ["Si", 0.5015, 0.001, 0.9992], ["Si", 0.665, 0.3322, 0.0021], ["Si", 0.8238, 0.6581, 0.0003], ["Si", 0.838, 0.1659, 0.0022], ["C", 0.1662, 0.6646, 0.0113], ["C", 0.332, 0.9988, 0.0113], ["C", 0.1655, 0.1678, 0.0113], ["C", 0.3333, 0.5004, 0.0128], ["C", 0.5037, 0.8362, 0.0121], ["C", 0.4977, 0.3314, 0.0128], ["C", 0.663, 0.666, 0.012], ["C", 0.8362, 0.999, 0.0133], ["C", 0.6684, 0.1665, 0.0122], ["C", 0.8307, 0.4987, 0.0131], ["C", 0.9964, 0.8271, 0.0112], ["C", 0.9995, 0.3351, 0.0131], ["Si", 0.1666, 0.6663, 0.0489], ["Si", 0.3328, 0.9993, 0.0489], ["Si", 0.1662, 0.167, 0.049], ["Si", 0.3332, 0.5, 0.0496], ["Si", 0.5008, 0.8339, 0.0492], ["Si", 0.499, 0.3326, 0.0498], ["Si", 0.6658, 0.6667, 0.0495], ["Si", 0.8338, 0.9996, 0.0499], ["Si", 0.6667, 0.1664, 0.0496], ["Si", 0.8333, 0.5, 0.0499], ["Si", 0.9993, 0.8317, 0.049], ["Si", 0.0003, 0.334, 0.0498], ["C", 0.1667, 0.5, 0.0618], ["C", 0.3333, 0.8333, 0.0618], ["C", 0.1667, 1.0, 0.0618], ["C", 0.3333, 0.3333, 0.0618], ["C", 0.5, 0.6667, 0.0618], ["C", 0.5, 0.1667, 0.0618], ["C", 0.6667, 0.5, 0.0618], ["C", 0.8333, 0.8333, 0.0618], ["C", 0.6667, 1.0, 0.0618], ["C", 0.8333, 0.3333, 0.0618], ["C", 0.0, 0.6667, 0.0618], ["C", 0.0, 0.1667, 0.0618], ["Si", 0.1667, 0.5, 0.0991], ["Si", 0.3333, 0.8333, 0.0991], ["Si", 0.1667, 1.0, 0.0991], ["Si", 0.3333, 0.3333, 0.0991], ["Si", 0.5, 0.6667, 0.0991], ["Si", 0.5, 0.1667, 0.0991], ["Si", 0.6667, 0.5, 0.0991], ["Si", 0.8333, 0.8333, 0.0991], ["Si", 0.6667, 1.0, 0.0991], ["Si", 0.8333, 0.3333, 0.0991], ["Si", 0.0, 0.6667, 0.0991], ["Si", 0.0, 0.1667, 0.0991], ["C", 0.1667, 0.6667, 0.1115], ["C", 0.3333, 0.0, 0.1115], ["C", 0.1667, 0.1667, 0.1115], ["C", 0.3333, 0.5, 0.1115], ["C", 0.5, 0.8333, 0.1115], ["C", 0.5, 0.3333, 0.1115], ["C", 0.6667, 0.6667, 0.1115], ["C", 0.8333, 0.0, 0.1115], ["C", 0.6667, 0.1667, 0.1115], ["C", 0.8333, 0.5, 0.1115], ["C", 0.0, 0.8333, 0.1115], ["C", 0.0, 0.3333, 0.1115], ["Si", 0.1667, 0.6667, 0.1486], ["Si", 0.3333, 0.0, 0.1486], ["Si", 0.1667, 0.1667, 0.1486], ["Si", 0.3333, 0.5, 0.1486], ["Si", 0.5, 0.8333, 0.1486], ["Si", 0.5, 0.3333, 0.1486], ["Si", 0.6667, 0.6667, 0.1486], ["Si", 0.8333, 0.0, 0.1486], ["Si", 0.6667, 0.1667, 0.1486], ["Si", 0.8333, 0.5, 0.1486], ["Si", 0.0, 0.8333, 0.1486], ["Si", 0.0, 0.3333, 0.1486], ["C", 1.0, 0.5, 0.1609], ["C", 0.1667, 0.8333, 0.1609], ["C", 0.0, 0.0, 0.1609], ["C", 0.1667, 0.3333, 0.1609], ["C", 0.3333, 0.6667, 0.1609], ["C", 0.3333, 0.1667, 0.1609], ["C", 0.5, 0.5, 0.1609], ["C", 0.6667, 0.8333, 0.1609], ["C", 0.5, 1.0, 0.1609], ["C", 0.6667, 0.3333, 0.1609], ["C", 0.8333, 0.6667, 0.1609], ["C", 0.8333, 0.1667, 0.1609], ["Si", 1.0, 0.5, 0.1982], ["Si", 0.1667, 0.8333, 0.1982], ["Si", 0.0, 0.0, 0.1982], ["Si", 0.1667, 0.3333, 0.1982], ["Si", 0.3333, 0.6667, 0.1982], ["Si", 0.3333, 0.1667, 0.1982], ["Si", 0.5, 0.5, 0.1982], ["Si", 0.6667, 0.8333, 0.1982], ["Si", 0.5, 1.0, 0.1982], ["Si", 0.6667, 0.3333, 0.1982], ["Si", 0.8333, 0.6667, 0.1982], ["Si", 0.8333, 0.1667, 0.1982], ["C", 0.1667, 0.6667, 0.2106], ["C", 0.3333, 0.0, 0.2106], ["C", 0.1667, 0.1667, 0.2106], ["C", 0.3333, 0.5, 0.2106], ["C", 0.5, 0.8333, 0.2106], ["C", 0.5, 0.3333, 0.2106], ["C", 0.6667, 0.6667, 0.2106], ["C", 0.8333, 0.0, 0.2106], ["C", 0.6667, 0.1667, 0.2106], ["C", 0.8333, 0.5, 0.2106], ["C", 0.0, 0.8333, 0.2106], ["C", 0.0, 0.3333, 0.2106], ["H", 0.1667, 0.6667, 0.2316], ["H", 0.3333, 0.0, 0.2316], ["H", 0.1667, 0.1667, 0.2316], ["H", 0.3333, 0.5, 0.2316], ["H", 0.5, 0.8333, 0.2316], ["H", 0.5, 0.3333, 0.2316], ["H", 0.6667, 0.6667, 0.2316], ["H", 0.8333, 0.0, 0.2316], ["H", 0.6667, 0.1667, 0.2316], ["H", 0.8333, 0.5, 0.2316], ["H", 0.0, 0.8333, 0.2316], ["H", 0.0, 0.3333, 0.2316], ["O", 0.6042, 0.7822, 0.681], ["O", 0.6966, 0.857, 0.9674], ["Ca", 0.1552, 0.4927, 0.6002], ["Nb", 0.0566, 0.9508, 0.65], ["Ca", 0.5117, 0.6602, 0.5982], ["O", 0.6749, 0.815, 0.6296], ["Nb", 0.9639, 0.4334, 0.8754], ["O", 0.995, 0.9845, 0.9675], ["Nb", 0.6063, 0.4038, 0.889], ["Ca", 0.3439, 0.0086, 0.9426], ["Ca", 0.9671, 0.7685, 0.9401], ["Nb", 0.5186, 0.3544, 0.5959], ["O", 0.7468, 0.862, 0.8684], ["O", 0.2497, 0.6828, 0.685], ["O", 0.1606, 0.6049, 0.8696], ["O", 0.2074, 0.6106, 0.8009], ["O", 0.8953, 0.9685, 0.6628], ["Ca", 0.009, 0.2, 0.6823], ["O", 0.0009, 0.189, 0.7269], ["O", 0.2141, 0.7377, 0.6269], ["O", 0.7397, 0.5891, 0.9164], ["O", 0.3336, 0.1719, 0.967], ["O", 0.7701, 0.1262, 0.6727], ["O", 0.3026, 0.7909, 0.918], ["Nb", 0.2929, 0.0822, 0.8628], ["O", 0.6253, 0.5046, 0.6172], ["O", 0.0357, 0.1962, 0.6156], ["O", 0.8546, 0.1593, 0.9699], ["O", 0.1763, 0.3283, 0.571], ["O", 0.2533, 0.0567, 0.8201], ["O", 0.7657, 0.9954, 0.7627], ["O", 0.6606, 0.338, 0.9691], ["O", 0.2404, 0.4095, 0.6839], ["O", 0.1327, 0.9951, 0.6156], ["Ca", 0.3998, 0.6235, 0.7043], ["O", 0.03, 0.7415, 0.8961], ["O", 0.2939, 0.9012, 0.8549], ["Ca", 0.7226, 0.7375, 0.8325], ["O", 0.657, 0.3302, 0.571], ["O", 0.8294, 0.1697, 0.5713], ["O", 0.7887, 0.6257, 0.9675], ["O", 0.1896, 0.9161, 0.6707], ["O", 0.6, 0.7297, 0.798], ["O", 0.8516, 0.8717, 0.9184], ["Ca", 0.2882, 0.8465, 0.811], ["O", 0.6387, 0.5751, 0.8695], ["Nb", 0.6276, 0.4624, 0.9463], ["Nb", 0.105, 0.1039, 0.8171], ["O", 0.1622, 0.8288, 0.9658], ["O", 0.5084, 0.4269, 0.6679], ["Nb", 0.3269, 0.3744, 0.6552], ["O", 0.3543, 0.6755, 0.9683], ["O", 0.9659, 0.3217, 0.7771], ["O", 0.5094, 0.0085, 0.9673], ["O", 0.3374, 0.5191, 0.6326], ["O", 0.4859, 0.9445, 0.6576], ["O", 0.6899, 0.0614, 0.621], ["Ca", 0.3324, 0.9611, 0.5974], ["O", 0.4696, 0.911, 0.7855], ["O", 0.9993, 0.5028, 0.5727], ["Nb", 0.6775, 0.9356, 0.6579], ["O", 0.0832, 0.1168, 0.7786], ["Nb", 0.1573, 0.1734, 0.5943], ["Ca", 0.6967, 0.6495, 0.6541], ["O", 0.9466, 0.264, 0.8672], ["Nb", 0.2072, 0.7796, 0.8873], ["Ca", 0.9333, 0.0707, 0.8842], ["Nb", 0.6928, 0.7331, 0.8966], ["Ca", 0.5177, 0.8395, 0.9419], ["Nb", 0.5723, 0.8313, 0.7721], ["O", 0.8255, 0.6757, 0.5717], ["O", 0.3342, 0.1723, 0.5717], ["Ca", 0.6439, 0.2166, 0.6529], ["O", 0.9338, 0.7543, 0.6422], ["O", 0.4698, 0.4004, 0.9163], ["Ca", 0.9718, 0.6688, 0.5989], ["O", 0.5268, 0.1912, 0.6138], ["O", 0.1381, 0.1161, 0.8588], ["O", 0.9337, 0.9448, 0.8214], ["O", 0.5259, 0.7028, 0.909], ["O", 0.332, 0.6531, 0.573], ["O", 0.7335, 0.0454, 0.923], ["O", 0.8153, 0.3501, 0.6186], ["Nb", 0.8679, 0.0294, 0.9442], ["O", 0.1668, 0.3632, 0.968], ["O", 0.4816, 0.7158, 0.7442], ["Nb", 0.0686, 0.4295, 0.8086], ["Nb", 0.7088, 0.1997, 0.5962], ["O", 0.4953, 0.479, 0.5704], ["Ca", 0.1649, 0.5537, 0.9443], ["Nb", 0.9517, 0.1549, 0.7604], ["O", 0.157, 0.8266, 0.5717], ["Nb", 0.2823, 0.8118, 0.6599], ["O", 0.181, 0.1654, 0.66], ["O", 0.9554, 0.4565, 0.8311], ["O", 0.5258, 0.0273, 0.5721], ["O", 0.6433, 0.3203, 0.9202], ["O", 0.7744, 0.4132, 0.8741], ["O", 0.0291, 0.1589, 0.9241], ["Ca", 0.8106, 0.2897, 0.941], ["O", 0.6595, 0.8291, 0.5708], ["O", 0.1313, 0.2987, 0.8207], ["O", 0.9729, 0.487, 0.9678], ["O", 0.4941, 0.4825, 0.9679], ["Ca", 0.8211, 0.9717, 0.5975], ["O", 0.4678, 0.2557, 0.865], ["O", 0.9889, 0.4384, 0.9112], ["Ca", 0.2574, 0.2812, 0.9403], ["O", 0.0157, 0.0244, 0.5706], ["O", 0.2681, 0.0187, 0.8971], ["O", 0.3366, 0.2907, 0.6154]]}, "definitions": "The barrier for holes is the channel's valence edge less the insulator's, and that for electrons is the insulator's conduction edge less the channel's. By our own rule, the glass's valence edge passes over one filled level for every 20 anions, which in oxides usually puts it 0.2 to 0.7 eV under the highest, and with nitrogen can put it further. Its conduction edge passes over up to as many empty levels that are spread over fewer than ten atoms.", "run_times": ["r²SCAN and HSE06 on the channel's crystal (8 atoms): 8 s on 16 vCPUs (Intel Xeon).", "melt, quench and vibrations of the glass with PET-MAD, 6 runs (99 atoms): 1,328 to 2,521 s each on 4 vCPUs (AMD EPYC, Intel Xeon).", "r²SCAN relaxation of the glass in the DFT code, 6 runs (99 atoms): 115 to 807 s each on 16 vCPUs (AMD EPYC, Intel Xeon).", "levels of the glass in the DFT code, once with HSE06 and twice with dielectric-dependent PBE0, 6 runs (99 atoms): 326 to 483 s each on 16 vCPUs (AMD EPYC, Intel Xeon).", "melt and quench of the insulator on the channel with PET-MAD, 10 runs (279 atoms): 787 to 3,043 s each on 16 vCPUs (AMD EPYC, Intel Xeon).", "r²SCAN relaxation of the stack in the DFT code, 10 runs (375 atoms): 302 to 831 s each on 16 vCPUs (Intel Xeon)."]}